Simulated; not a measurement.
{"material": "amorphous P₂O₅ on monolayer MoS₂", "family": "amorphous insulators on monolayer channels", "design": {"channel": "MoS2", "host": "P", "guest": null, "share": 0.2, "nitrogen": 0}, "what": "one periodic stack of amorphous P₂O₅ and monolayer MoS₂, with two interfaces", "formula": "Mo12H8O89P34S24", "method": "A stack is periodic, with one perfect trigonal prismatic sheet of 12 formula units between the two faces of a film of the insulator. The film was melted and quenched alone by the learned potential PET-MAD, with every mass set to 25 u, and four hydrogens on each face, which extra anions balance (two H₂O in an oxide). Restraints kept it within 21 Å, the anions apart, and each hydrogen on an anion near its face. That potential, with D3's dispersion, laid the sheet on the film and set the stack's height. Then r²SCAN+rVV10 relaxed its atoms for up to about eight steps at Γ, and r²SCAN at one other k-point lined up the sheet and the film's middle by the potentials at their atoms. The insulator's edges are medians over 6 cells of the glass alone, which PET-MAD quenched and r²SCAN relaxed. They are from PBE0 with 1/ε∞ of exact exchange, in one snapshot of PET-MAD's zero-point and 300 K vibrations. The sheet is cut from the 2H crystal, as r²SCAN+rVV10 relaxes that. Its edges are the free sheet's in HSE06, each moved as spin–orbit coupling moves r²SCAN's. The code is our DFT code, but for the crystal, the spin–orbit shifts and the glass's ε∞, which are VASP's.", "check_against_measurements": {"summary": "This method failed its check, against 20 barriers for holes by photoemission on MoS₂ and WS₂ of one or more layers. A change of insulator was 1.31 eV off (root mean square), where 0.5 was allowed and predicting no change gives 1.28. The values were 1.0 eV off, and the worst, one each of TiO₂ and ZnO, 2.5 eV. Three changes of channel on silica were 0.95 eV off, against 0.57. Six conduction edges by internal photoemission were from 0.4 eV too low to 1.4 eV too high. These figures are from before hydrogen was tethered to the anions in the melt. The channel's gap, which the barrier for electrons subtracts, is unchecked, as are the density, the permittivity and the bonds.", "properties": {}}, "caveats": ["The barriers rest on the dipoles of the film's faces, which the potential and the assumed amount of hydrogen set, and the standard errors leave that out. The potential feels no long-range field, and nothing keeps a film unpolarised. So a stack's barriers are for the film's middle, between faces whose own can differ by 2 eV. An insulator that is grown on a sheet may meet it quite differently, and its screening of the sheet's gap isn't included.", "A stack has a gap if r²SCAN gives it over 0.3 eV at its one k-point. The others are averaged in, and the mean is unsound if they are the majority.", "By our own rule, a cell is partly crystallised if its cations' strongest Bragg peak is over half a perfect crystal's. Glassy ones have 0.15 to 0.4 of it, and some lie between.", "The hybrid's gaps of these glasses can miss those of real films by about 2 eV either way. Silica's is 9.9 eV against a measured 8.9 (Afanas'ev and Stesmans, 2000).", "The quick quench leaves defects in some films, such as molecules of water, or silicon with under four anions."], "this_stack": {"electron_barrier_ev": 2.681, "hole_barrier_ev": 4.138, "r2scan_gap_at_one_k_point_ev": 2.125}, "mean_of_all_stacks": {"electron_barrier_ev": 2.733, "hole_barrier_ev": 4.087, "percent_with_a_gap": 68.75}, "partly_crystallised": false, "strongest_bragg_peak_of_the_cations": 0.234, "closest_pair_across_without_hydrogen": {"atoms": "S–O", "angstrom": 3.02}, "hydrogens_on_no_anion": 0, "oxygens_with_two_or_more_hydrogens": 0, "quench_ps": 15.3, "structure_from_learned_potential": {"lattice_angstrom": [[11.0, 0.0, 0.0], [-5.5, 9.526, 0.0], [0.0, 0.0, 27.809]], "sites_fractional": [["Mo", 0.1588, 0.6481, 0.0537], ["S", 0.8251, 0.3143, 0.9973], ["S", 0.8268, 0.3159, 0.1088], ["Mo", 0.3258, 0.9817, 0.0541], ["S", 0.993, 0.6488, 0.9973], ["S", 0.9911, 0.6489, 0.109], ["Mo", 0.1588, 0.1489, 0.0535], ["S", 0.8254, 0.8161, 0.9977], ["S", 0.8267, 0.8153, 0.1098], ["Mo", 0.3256, 0.4824, 0.0537], ["S", 0.9922, 0.1482, 0.9976], ["S", 0.9933, 0.1507, 0.1096], ["Mo", 0.4927, 0.8151, 0.0544], ["S", 0.1592, 0.4824, 0.9976], ["S", 0.1579, 0.4816, 0.1095], ["Mo", 0.4927, 0.317, 0.0541], ["S", 0.1601, 0.9825, 0.9976], ["S", 0.1582, 0.981, 0.109], ["Mo", 0.6595, 0.6493, 0.0538], ["S", 0.326, 0.3159, 0.9978], ["S", 0.3252, 0.316, 0.1097], ["Mo", 0.8268, 0.9823, 0.0542], ["S", 0.4933, 0.6499, 0.9983], ["S", 0.4927, 0.6483, 0.11], ["Mo", 0.6596, 0.1487, 0.054], ["S", 0.3266, 0.8155, 0.9983], ["S", 0.325, 0.815, 0.1101], ["Mo", 0.8253, 0.4818, 0.0532], ["S", 0.4918, 0.1493, 0.9992], ["S", 0.493, 0.1501, 0.1102], ["Mo", 0.992, 0.8152, 0.0531], ["S", 0.6585, 0.4832, 0.9977], ["S", 0.6603, 0.4834, 0.1097], ["Mo", 0.9925, 0.3153, 0.0531], ["S", 0.6594, 0.9813, 0.9988], ["S", 0.66, 0.983, 0.1103], ["O", 0.4557, 0.585, 0.6634], ["O", 0.1703, 0.6569, 0.8224], ["O", 0.2494, 0.9828, 0.8039], ["O", 0.7448, 0.3508, 0.691], ["O", 0.8657, 0.3002, 0.8603], ["O", 0.7248, 0.0628, 0.3844], ["O", 0.5693, 0.2876, 0.8999], ["O", 0.8901, 0.492, 0.2846], ["O", 0.0866, 0.7923, 0.4293], ["O", 0.8124, 0.634, 0.8846], ["O", 0.85, 0.6662, 0.3849], ["O", 0.981, 0.8548, 0.2213], ["P", 0.0764, 0.3377, 0.3728], ["O", 0.6764, 0.9951, 0.5349], ["O", 0.3481, 0.5835, 0.8933], ["O", 0.8993, 0.0982, 0.8156], ["P", 0.8711, 0.7677, 0.6809], ["O", 0.5073, 0.0178, 0.9058], ["O", 0.962, 0.6978, 0.8124], ["O", 0.6704, 0.7106, 0.3118], ["O", 0.054, 0.8398, 0.3391], ["P", 0.7354, 0.5091, 0.3974], ["P", 0.4239, 0.3721, 0.2728], ["P", 0.9326, 0.1803, 0.7635], ["O", 0.1662, 0.1063, 0.2055], ["O", 0.1966, 0.1977, 0.4622], ["O", 0.1677, 0.4809, 0.4008], ["P", 0.5119, 0.9299, 0.5273], ["O", 0.2623, 0.6625, 0.4598], ["O", 0.4996, 0.8926, 0.4712], ["P", 0.6998, 0.7493, 0.762], ["O", 0.7075, 0.4694, 0.4471], ["O", 0.3291, 0.8449, 0.2452], ["O", 0.1724, 0.3228, 0.8936], ["P", 0.3597, 0.73, 0.2722], ["O", 0.7927, 0.4211, 0.3677], ["O", 0.5652, 0.4262, 0.6726], ["P", 0.5206, 0.1798, 0.5663], ["P", 0.8175, 0.1087, 0.5095], ["O", 0.6346, 0.8339, 0.7683], ["P", 0.2322, 0.3306, 0.7757], ["O", 0.2249, 0.0821, 0.3633], ["O", 0.6201, 0.3284, 0.5392], ["O", 0.6096, 0.5991, 0.7372], ["O", 0.4908, 0.2096, 0.3731], ["P", 0.8181, 0.1211, 0.425], ["O", 0.2481, 0.6177, 0.2995], ["O", 0.0377, 0.618, 0.3595], ["P", 0.3871, 0.7931, 0.433], ["O", 0.9297, 0.1904, 0.5425], ["O", 0.3087, 0.4463, 0.8164], ["O", 0.1227, 0.7536, 0.7406], ["O", 0.5617, 0.1555, 0.6133], ["O", 0.6101, 0.4968, 0.3665], ["O", 0.7202, 0.4676, 0.8114], ["P", 0.8021, 0.6111, 0.8286], ["O", 0.9799, 0.3741, 0.3396], ["P", 0.5906, 0.5604, 0.3179], ["O", 0.8255, 0.2296, 0.7786], ["P", 0.797, 0.155, 0.8335], ["P", 0.0683, 0.9933, 0.3425], ["O", 0.0833, 0.3173, 0.7742], ["O", 0.9773, 0.5241, 0.7553], ["P", 0.929, 0.4577, 0.2229], ["O", 0.0862, 0.0383, 0.289], ["O", 0.3943, 0.2146, 0.5636], ["O", 0.4456, 0.2562, 0.816], ["O", 0.9191, 0.0484, 0.229], ["O", 0.3548, 0.0007, 0.3138], ["P", 0.0169, 0.7397, 0.384], ["O", 0.1465, 0.2816, 0.3443], ["O", 0.3612, 0.8692, 0.3959], ["P", 0.4539, 0.2857, 0.873], ["O", 0.4483, 0.3684, 0.4892], ["O", 0.8035, 0.4402, 0.1981], ["O", 0.0759, 0.5838, 0.6653], ["P", 0.3084, 0.3419, 0.4646], ["P", 0.5, 0.3725, 0.5426], ["O", 0.2707, 0.4592, 0.4863], ["P", 0.4484, 0.9739, 0.2764], ["O", 0.9838, 0.8746, 0.653], ["O", 0.888, 0.6381, 0.6983], ["P", 0.02, 0.6184, 0.7063], ["O", 0.3606, 0.4371, 0.4175], ["O", 0.5265, 0.4951, 0.5697], ["O", 0.756, 0.0577, 0.8864], ["O", 0.3564, 0.3633, 0.227], ["O", 0.8424, 0.0276, 0.4644], ["P", 0.2866, 0.1217, 0.8197], ["O", 0.4227, 0.8191, 0.5596], ["O", 0.5567, 0.0981, 0.2528], ["P", 0.5984, 0.3122, 0.6954], ["P", 0.3006, 0.4386, 0.8738], ["O", 0.5935, 0.4581, 0.2759], ["O", 0.4211, 0.4755, 0.3136], ["O", 0.192, 0.1822, 0.8013], ["P", 0.3739, 0.136, 0.3407], ["O", 0.9274, 0.1066, 0.7201], ["O", 0.7201, 0.6852, 0.6568], ["O", 0.9734, 0.2465, 0.4139], ["O", 0.4333, 0.6812, 0.2352], ["O", 0.6287, 0.0636, 0.8248], ["O", 0.9722, 0.3518, 0.2286], ["O", 0.4396, 0.4176, 0.8834], ["O", 0.7738, 0.1885, 0.4692], ["O", 0.5305, 0.8199, 0.8713], ["O", 0.8409, 0.8182, 0.7314], ["O", 0.4764, 0.1969, 0.7178], ["O", 0.9612, 0.9946, 0.3721], ["P", 0.0317, 0.0016, 0.2334], ["O", 0.3717, 0.224, 0.2949], ["P", 0.0717, 0.66, 0.7888], ["O", 0.4931, 0.0662, 0.5261], ["P", 0.572, 0.5721, 0.6802], ["O", 0.746, 0.713, 0.8118], ["P", 0.9266, 0.4786, 0.3348], ["P", 0.3012, 0.5447, 0.4364], ["O", 0.0617, 0.61, 0.2164], ["O", 0.4842, 0.8636, 0.3017], ["O", 0.4384, 0.6822, 0.4152], ["O", 0.3139, 0.3591, 0.7325], ["P", 0.5936, 0.9721, 0.874], ["O", 0.3001, 0.1482, 0.8783], ["H", 0.0342, 0.6814, 0.214], ["H", 0.521, 0.7558, 0.2224], ["H", 0.9492, 0.1485, 0.2309], ["H", 0.2256, 0.2064, 0.2148], ["H", 0.5397, 0.1198, 0.905], ["H", 0.4228, 0.6809, 0.8801], ["H", 0.7488, 0.5483, 0.9015], ["H", 0.8768, 0.2901, 0.8944]]}, "structure_after_r2scan": {"lattice_angstrom": [[11.0, 0.0, 0.0], [-5.5, 9.526, 0.0], [0.0, 0.0, 27.809]], "sites_fractional": [["Mo", 0.1285, 0.6238, 0.0546], ["S", 0.7947, 0.2901, 0.998], ["S", 0.7956, 0.2893, 0.1102], ["Mo", 0.295, 0.957, 0.0549], ["S", 0.9619, 0.6236, 0.9984], ["S", 0.9621, 0.625, 0.1105], ["Mo", 0.1287, 0.1236, 0.0545], ["S", 0.7948, 0.7901, 0.9984], ["S", 0.7961, 0.7912, 0.111], ["Mo", 0.2953, 0.4573, 0.0545], ["S", 0.962, 0.1228, 0.9981], ["S", 0.962, 0.1241, 0.1105], ["Mo", 0.4617, 0.7902, 0.055], ["S", 0.1289, 0.4577, 0.9982], ["S", 0.1279, 0.456, 0.1105], ["Mo", 0.4628, 0.2916, 0.0553], ["S", 0.129, 0.957, 0.9983], ["S", 0.1283, 0.9569, 0.1108], ["Mo", 0.6294, 0.6244, 0.0552], ["S", 0.2964, 0.2905, 0.9986], ["S", 0.295, 0.2908, 0.1105], ["Mo", 0.7954, 0.9569, 0.0546], ["S", 0.4634, 0.6244, 0.9989], ["S", 0.4616, 0.6234, 0.1111], ["Mo", 0.6284, 0.1234, 0.0546], ["S", 0.2955, 0.7905, 0.9986], ["S", 0.2946, 0.7901, 0.1111], ["Mo", 0.7956, 0.457, 0.0548], ["S", 0.4611, 0.1248, 0.9996], ["S", 0.4621, 0.1238, 0.1113], ["Mo", 0.962, 0.7909, 0.0544], ["S", 0.6295, 0.4588, 0.9992], ["S", 0.6302, 0.4578, 0.1115], ["Mo", 0.962, 0.29, 0.054], ["S", 0.6282, 0.9561, 0.9988], ["S", 0.6286, 0.9569, 0.1111], ["O", 0.456, 0.57, 0.658], ["O", 0.1769, 0.6506, 0.8165], ["O", 0.2434, 0.9842, 0.8042], ["O", 0.755, 0.3508, 0.6904], ["O", 0.8472, 0.3001, 0.857], ["O", 0.7435, 0.0751, 0.3847], ["O", 0.558, 0.2945, 0.9], ["O", 0.9453, 0.5403, 0.2884], ["O", 0.1181, 0.8251, 0.4354], ["O", 0.7907, 0.5566, 0.8719], ["O", 0.878, 0.7008, 0.3915], ["O", 0.9488, 0.8908, 0.2217], ["P", 0.0863, 0.3448, 0.3704], ["O", 0.6996, 0.9857, 0.5318], ["O", 0.3271, 0.5824, 0.8911], ["O", 0.8934, 0.1014, 0.8166], ["P", 0.8747, 0.7685, 0.6806], ["O", 0.4914, 0.0178, 0.9028], ["O", 0.9569, 0.6716, 0.8064], ["O", 0.6833, 0.7495, 0.3127], ["O", 0.086, 0.86, 0.3444], ["P", 0.7542, 0.5441, 0.3985], ["P", 0.4387, 0.4061, 0.2758], ["P", 0.9249, 0.1762, 0.7634], ["O", 0.1468, 0.139, 0.2066], ["O", 0.2045, 0.1907, 0.4678], ["O", 0.183, 0.4811, 0.4008], ["P", 0.5362, 0.9201, 0.5224], ["O", 0.286, 0.662, 0.4585], ["O", 0.5297, 0.8833, 0.4664], ["P", 0.7097, 0.7533, 0.7651], ["O", 0.7216, 0.4928, 0.4471], ["O", 0.3351, 0.8802, 0.2486], ["O", 0.1498, 0.3207, 0.8887], ["P", 0.3702, 0.7651, 0.2733], ["O", 0.8023, 0.4582, 0.3638], ["O", 0.5787, 0.433, 0.684], ["P", 0.5489, 0.1673, 0.5604], ["P", 0.8452, 0.0942, 0.508], ["O", 0.6678, 0.8548, 0.7767], ["P", 0.2249, 0.3294, 0.7744], ["O", 0.2416, 0.1103, 0.365], ["O", 0.6413, 0.3167, 0.5327], ["O", 0.5966, 0.6162, 0.738], ["O", 0.5048, 0.2486, 0.3786], ["P", 0.8422, 0.1215, 0.4239], ["O", 0.2679, 0.6595, 0.3052], ["O", 0.0561, 0.6347, 0.3711], ["P", 0.4101, 0.7866, 0.4296], ["O", 0.9596, 0.1603, 0.5414], ["O", 0.301, 0.4461, 0.8147], ["O", 0.1311, 0.7604, 0.7375], ["O", 0.5998, 0.1382, 0.6043], ["O", 0.633, 0.5456, 0.3695], ["O", 0.7155, 0.4543, 0.7851], ["P", 0.7933, 0.5763, 0.8166], ["O", 0.9765, 0.3863, 0.3495], ["P", 0.6067, 0.5997, 0.3196], ["O", 0.8156, 0.224, 0.776], ["P", 0.7844, 0.1524, 0.8321], ["P", 0.089, 0.0093, 0.3425], ["O", 0.0755, 0.3154, 0.7725], ["O", 0.9988, 0.5255, 0.7446], ["P", 0.9633, 0.4682, 0.2295], ["O", 0.1102, 0.0438, 0.2888], ["O", 0.4215, 0.2008, 0.5621], ["O", 0.434, 0.2601, 0.8182], ["O", 0.9295, 0.0992, 0.253], ["O", 0.385, 0.0391, 0.3192], ["P", 0.0449, 0.7667, 0.3911], ["O", 0.1508, 0.3, 0.3348], ["O", 0.3835, 0.864, 0.3933], ["P", 0.4357, 0.286, 0.8755], ["O", 0.4606, 0.3602, 0.4896], ["O", 0.8323, 0.4389, 0.2065], ["O", 0.1039, 0.6145, 0.6569], ["P", 0.3187, 0.3339, 0.4667], ["P", 0.5221, 0.3598, 0.5412], ["O", 0.2891, 0.4583, 0.4866], ["P", 0.4645, 0.0104, 0.2764], ["O", 0.9803, 0.8819, 0.6525], ["O", 0.9013, 0.6417, 0.6923], ["P", 0.0403, 0.6328, 0.6993], ["O", 0.364, 0.42, 0.4173], ["O", 0.5536, 0.4807, 0.5701], ["O", 0.7409, 0.0567, 0.8848], ["O", 0.3677, 0.3939, 0.2307], ["O", 0.8604, 0.0164, 0.4598], ["P", 0.2776, 0.1221, 0.8202], ["O", 0.4448, 0.8081, 0.554], ["O", 0.5651, 0.1354, 0.2512], ["P", 0.6191, 0.3251, 0.7071], ["P", 0.2817, 0.4379, 0.8721], ["O", 0.6089, 0.4949, 0.2787], ["O", 0.4368, 0.5103, 0.317], ["O", 0.1828, 0.1807, 0.8004], ["P", 0.3941, 0.1721, 0.3441], ["O", 0.9207, 0.0994, 0.7209], ["O", 0.7214, 0.6855, 0.659], ["O", 0.9994, 0.2411, 0.4119], ["O", 0.4252, 0.7043, 0.234], ["O", 0.6168, 0.0622, 0.8223], ["O", 0.0089, 0.3691, 0.2449], ["O", 0.4181, 0.4155, 0.8853], ["O", 0.8109, 0.1894, 0.4714], ["O", 0.5129, 0.8191, 0.8689], ["O", 0.848, 0.8084, 0.7334], ["O", 0.4983, 0.2056, 0.7285], ["O", 0.9758, 0.005, 0.3703], ["P", 0.0216, 0.0354, 0.2384], ["O", 0.3914, 0.2592, 0.2986], ["P", 0.079, 0.6533, 0.7826], ["O", 0.5147, 0.0544, 0.5188], ["P", 0.5727, 0.5727, 0.6821], ["O", 0.7454, 0.6916, 0.8113], ["P", 0.9493, 0.5083, 0.3396], ["P", 0.316, 0.5375, 0.4357], ["O", 0.0957, 0.6116, 0.2134], ["O", 0.5066, 0.901, 0.2979], ["O", 0.4541, 0.6695, 0.4122], ["O", 0.3068, 0.3579, 0.7312], ["P", 0.5785, 0.9714, 0.8719], ["O", 0.2857, 0.1455, 0.8792], ["H", 0.0658, 0.6726, 0.1987], ["H", 0.492, 0.768, 0.2106], ["H", 0.9637, 0.201, 0.2477], ["H", 0.2127, 0.2367, 0.2161], ["H", 0.5284, 0.1198, 0.9051], ["H", 0.4032, 0.6798, 0.8788], ["H", 0.7158, 0.4681, 0.8852], ["H", 0.8633, 0.2986, 0.8912]]}, "definitions": "The barrier for holes is the channel's valence edge less the insulator's, and that for electrons is the insulator's conduction edge less the channel's. By our own rule, the glass's valence edge passes over one filled level for every 20 anions, which in oxides usually puts it 0.2 to 0.7 eV under the highest, and with nitrogen can put it further. Its conduction edge passes over up to as many empty levels that are spread over fewer than ten atoms.", "run_times": ["r²SCAN and HSE06 on the channel in our DFT code, 2 runs (3 to 12 atoms): 8 to 30 s each on 16 vCPUs (AMD EPYC, Intel Xeon).", "melt, quench and vibrations of the glass with PET-MAD, 6 runs (112 atoms): 2,227 to 4,585 s each on 4 vCPUs (AMD EPYC).", "r²SCAN relaxation of the glass in our DFT code, 6 runs (112 atoms): 419 to 1,302 s each on 16 vCPUs (AMD EPYC, Intel Xeon).", "levels of the glass in our DFT code, once with HSE06 and twice with dielectric-dependent PBE0, 6 runs (112 atoms): 231 to 445 s each on 16 vCPUs (AMD EPYC, Intel Xeon).", "melt and quench of the film with PET-MAD, 16 runs (131 atoms): 1,345 to 3,833 s each on 4 vCPUs (AMD EPYC, Intel Xeon).", "relaxation of the sheet on the film with PET-MAD and D3, 16 runs (167 atoms): 310 to 836 s each on 4 vCPUs (AMD EPYC, Intel Xeon).", "r²SCAN+rVV10 relaxation of the stack in our DFT code, 16 runs (167 atoms): 58 to 275 s each on 16 vCPUs (AMD EPYC, Intel Xeon)."]}